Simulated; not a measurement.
{"formula": "MgFeF4", "space_group": "Cmmm", "property": "electronic permittivity and Born charges", "method": {"name": "HSE06 perturbation theory, with the ions held, on the structure from r²SCAN+U (U = 2.5 eV on Fe), in its magnetic order and averaged over that order's domains", "program": "dft", "known_error": "In our tests of HSE06 on 15 magnetic insulators, beside four in which it gave no value or didn't finish, the electronic permittivity was typically 6% from the measured one, and no crystal's mean error was much over 10%, except in two compounds of Eu, whose values were 20 and 51% too high."}, "notes": ["The indices and the reflectance, at normal incidence, hold well below the gap and above the vibrations, and the polarisability is by Clausius and Mossotti's relation. A single permittivity is a mean over directions, and the single index and the reflectance follow from the mean electronic permittivity. The principal indices are listed lowest first, and the birefringence is their spread.", "Tensors have x along a and y in the plane of a and b, and a Born tensor is that of the atom at its site's listed position, with a row for each direction of the field. An element's sites are numbered in the structure's order.", "The structure's stability wasn't tested in HSE06.", "The remaining notes are on the crystal's structure and ground state.", "In our tests on five chlorides and bromides, the gap in r²SCAN with a U was up to 1.5 eV too narrow. We have tested no fluoride, whose gap may be several eV too narrow.", "r²SCAN+U can choose the wrong magnetic order, or give one to a crystal that really has none."], "caution": "The crystal's structure or ground state is in some doubt; see the notes after the results.", "values": {"electronic_permittivity": 2.13, "refractive_index": 1.46, "principal_refractive_indices": [1.447, 1.456, 1.476], "birefringence": 0.029, "reflectance_below_the_gap": 0.035, "electronic_polarisability_Å3_per_formula_unit": 4.54, "electronic_permittivity_tensor": [[2.12, 0, 0], [0, 2.09, 0], [0, 0, 2.18]], "born_charges_e": [{"site": "Mg", "mean": 2.13, "tensor": [[2.08, 0, 0], [0, 2.2, 0], [0, 0, 2.11]]}, {"site": "Fe", "mean": 2.19, "tensor": [[2.35, 0, 0], [0, 1.89, 0], [0, 0, 2.34]]}, {"site": "F1", "mean": -1.09, "tensor": [[-1.48, 0, 0], [0, -0.76, 0], [0, 0, -1.02]]}, {"site": "F2", "mean": -1.08, "tensor": [[-0.74, 0, 0], [0, -1.29, 0], [0, 0, -1.21]]}]}, "structure": {"cell": {"a": 6.608, "b": 6.663, "c": 3.155}, "sites": [["Mg", "2a", 0, 0, 0], ["Fe", "2c", 0.5, 0, 0.5], ["F", "4h", 0.1928, 0, 0.5], ["F", "4i", 0, 0.2935, 0]], "relaxed_in": "r²SCAN+U (U = 2.5 eV on Fe)", "starting_structure": "a calculated one from the Open Quantum Materials Database"}, "ground_state": {"method": "r²SCAN+U", "program": "dft", "energy_above_hull_meV_per_atom": 13, "magnetic_order": "antiferromagnetic", "kind_of_order_is_decided_in_this_method": false}, "notes_on_the_results": {"notes": ["The remaining notes are on the crystal's structure and ground state.", "The magnetic order is undecided, since the lowest states are too close to rank with confidence.", "The gap depends on the order: in r²SCAN+U and on the same k-points, another state, with a net moment of 4.0 μB per formula unit, has a gap that is 0.19 eV narrower."]}, "run_times": {"this_property": ["HSE06 single point (12 atoms, 18 k-points, spin-polarised): 85 s on 16 vCPUs (Intel Xeon).", "HSE06 DFPT permittivity and Born charges with their ground state (12 atoms, 18 k-points, further k-points of its own for the field's response, spin-polarised): 1.7 min on 16 vCPUs (AMD EPYC).", "Together these used 50 vCPU-minutes."]}}